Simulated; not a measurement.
{"material": "amorphous SiO₂/largely crystalline HfO₂ with an oxide layer of 75% Gd and 25% Lu", "family": "dipole layers between amorphous silica and largely crystalline hafnia", "design": {"dopant": "Gd", "codopant": "Lu", "share": 25}, "added_cations_1e14_per_cm2": {"Gd": 5.44, "Lu": 1.81}, "method": "Learned potentials made this structure. NEP89 quenched the two films, and PET-MAD relaxed them, and then, with every mass set to 25 u, melted the middle of the stack at 5000 K, held it at 3200 K for 4.5 ps, cooled it to 1400 K in 9 ps and then to 100 K, and relaxed it. r²SCAN in VASP at 420 eV (PAW, Γ point, dipole correction) then relaxed it for up to 12 steps, towards 0.12 eV/Å. Atoms tagged 0 stayed where the potentials put them, and those tagged 2 moved as one body. A threshold shift is the vacuum step of a blank, which is the same stack with a layer of HfO₂, less this stack's. The learned potential is poor for open 4f shells, so it melted Y in place of Gd, and only the DFT relaxation tells the two apart. There Gd is trivalent, with its 4f electrons held in the core, so their levels are left out of the gap. Our DFT code has no PAW file of Eu, Gd or Yb with 4f in the core, so VASP calculated these cells. The undoped ones are our DFT code's.", "check_against_measurements": "This method missed its check: for six elements, differences between mean shifts were 0.32 V off, where 0.25 was allowed and predicting no change gives 0.44. That supports a large change's direction, and not its size. The other quantities are unchecked. Measured with Gd alone, in other stacks: about −0.35 V from a cap of unknown dose, though +0.11 V without the gate's silicon overlayer (Caraveo-Frescas et al., Applied Physics Letters, 2012). No measured shift was compared for Lu.", "limits": "There is no silicon channel, gate metal or fixed charge, and the layer was put at the interface by hand. The potentials have no explicit long-range electrostatics. PET-MAD's energies favour large dipoles more than r²SCAN's do, so it probably exaggerates differences between layers. The slab's free faces can set its gap. The melt's height is fixed by an assumed volume for each oxide, which the added thickness mostly repeats.", "note": "This is one small glass. Its step scatters from glass to glass by 0.6 to 1.2 V, depending on the layer, so only the mean of many is a prediction. A state's shares are of its weight inside VASP's PAW spheres, and another division would give other shares.", "zero_of_the_shifts": "The blank only adds HfO₂ to HfO₂, which should shift nothing, yet its vacuum step lies 0.26 ± 0.05 V from that of the stack with no layer, for an unknown cause. So the zero of these shifts is unsure by about that much, and those from the blank were mostly more negative than the measured ones.", "threshold_shift_of_all_cells_V": {"mean": -0.464, "standard_error": 0.085, "cells": 128, "mean_from_the_stack_with_no_layer": -0.2}, "r2SCAN": {"vacuum_step_hafnia_less_silica_eV": 0.378, "slab_gap_eV": 3.477, "highest_filled_state_shares": {"O": 0.88, "Si": 0.0, "Hf": 0.05, "Gd": 0.07, "Lu": 0.0}, "lowest_empty_state_shares": {"O": 0.53, "Si": 0.32, "Hf": 0.0, "Gd": 0.08, "Lu": 0.06}, "threshold_shift_V": -1.432, "largest_force_left_eV_per_angstrom": 0.595, "dopants": {"Gd": {"effective_coordination_number": 4.99, "oxygen_bond_angstrom": 2.272, "share_of_its_oxygens_on_Si": 0.14, "share_of_its_oxygens_on_Hf": 0.62}, "Lu": {"effective_coordination_number": 4.38, "oxygen_bond_angstrom": 2.14, "share_of_its_oxygens_on_Si": 0.6, "share_of_its_oxygens_on_Hf": 0.0}}, "Si_O_Si_bridges": 46, "oxygens_on_one_Si": 4, "O_O_bonds": 0}, "structure_from_the_learned_potentials": {"cell_angstrom": [10.5, 10.5, 30.0], "elements": "O Si O O O Si Si Si Si O O Si O O Si O O Si O O O Si O O O O O Si Si Si O O O O O Si O Si O Si O O O Si Si O O O Si Si O O Si O Si O O O O O O Si O O Si O O O O O O Si Hf O O Hf O Hf O Hf O O Hf O Hf O O O O O Hf Hf Hf O O Hf O O O Hf O Hf O Hf O O O O Hf Hf Hf Hf O Hf O O O Hf O O O O O Hf O Hf O O O O Hf O O O O Hf O O O O O Hf O O O O O O O O Gd Gd Lu Gd O O O Gd O O Lu Gd Gd O", "tags": "00010110100001111010110111100011010001011100000110011110100001100101011122221121112222111111222122112222111122111222211221212211111221112122221111111111111111111111", "positions_angstrom": [[9.705, 2.914, 5.563], [5.353, 4.503, 6.974], [2.316, 9.972, 6.088], [6.207, 3.744, 10.947], [0.91, 6.389, 7.904], [9.312, 7.686, 12.568], [5.381, 0.232, 13.23], [0.956, 6.766, 6.304], [1.799, 7.102, 11.919], [6.154, 0.969, 8.169], [7.594, 1.298, 6.001], [10.492, 2.656, 8.713], [0.578, 3.699, 7.618], [7.603, 8.932, 10.085], [5.886, 2.157, 11.069], [1.561, 7.237, 10.322], [2.395, 10.173, 10.432], [9.18, 1.547, 6.34], [5.267, 9.837, 10.133], [6.654, 5.392, 6.594], [0.478, 4.07, 11.922], [2.591, 9.898, 12.032], [1.204, 1.643, 9.091], [1.22, 10.412, 12.74], [6.424, 9.763, 12.426], [7.619, 1.227, 18.407], [8.541, 3.812, 12.482], [7.882, 5.614, 7.6], [3.874, 9.891, 6.624], [2.011, 6.292, 9.089], [8.673, 6.946, 13.832], [6.459, 6.316, 10.251], [5.508, 2.968, 6.457], [2.445, 5.638, 12.23], [10.183, 0.298, 5.99], [0.75, 9.684, 6.553], [4.953, 0.424, 5.922], [7.732, 7.331, 9.906], [9.308, 1.839, 7.938], [2.015, 4.305, 11.306], [10.327, 10.332, 10.462], [2.884, 3.125, 11.875], [0.666, 5.363, 5.481], [6.073, 1.426, 6.604], [3.725, 6.947, 6.787], [9.153, 5.271, 6.755], [5.13, 4.514, 8.595], [2.081, 4.786, 9.754], [9.684, 3.059, 11.648], [10.303, 4.247, 6.297], [4.221, 5.457, 6.329], [9.71, 3.112, 10.042], [1.11, 0.066, 9.5], [7.098, 1.096, 10.702], [6.32, 4.784, 9.688], [3.804, 10.355, 8.188], [9.764, 1.564, 12.3], [2.442, 7.147, 5.851], [4.506, 8.368, 6.549], [0.769, 9.697, 8.186], [0.193, 8.203, 6.087], [6.699, 9.993, 10.854], [5.696, 1.85, 12.684], [7.91, 7.113, 8.25], [4.909, 0.551, 9.138], [2.749, 8.31, 12.359], [7.689, 4.542, 8.821], [4.634, 1.837, 10.09], [3.37, 6.848, 8.383], [3.861, 0.109, 12.675], [0.374, 7.108, 12.697], [10.251, 0.038, 12.062], [0.924, 6.649, 24.08], [0.916, 2.647, 22.512], [0.924, 5.172, 22.696], [4.422, 1.395, 24.093], [9.749, 1.324, 20.019], [2.677, 10.334, 18.784], [2.674, 5.499, 24.512], [1.028, 2.272, 20.268], [6.267, 6.68, 20.606], [4.612, 9.154, 18.885], [6.171, 4.058, 22.986], [6.174, 0.247, 24.519], [0.92, 1.392, 24.092], [7.92, 10.426, 22.698], [6.142, 2.753, 15.876], [2.797, 1.181, 20.581], [2.735, 3.804, 20.754], [3.131, 2.536, 15.638], [6.203, 5.218, 19.236], [4.461, 2.452, 20.319], [7.922, 6.648, 24.083], [4.418, 7.896, 22.505], [0.922, 10.427, 22.691], [9.744, 5.17, 19.276], [2.671, 2.689, 24.467], [7.917, 2.648, 22.507], [9.601, 9.131, 20.93], [9.44, 10.294, 17.936], [6.174, 7.938, 24.46], [7.921, 1.397, 24.091], [4.423, 10.423, 22.704], [2.672, 4.057, 22.991], [9.628, 3.799, 20.873], [4.593, 3.833, 18.749], [7.852, 9.262, 18.944], [0.816, 3.822, 18.931], [6.172, 9.31, 22.988], [9.671, 9.313, 22.977], [6.212, 10.44, 19.26], [2.617, 5.021, 19.037], [6.236, 1.336, 20.679], [4.422, 6.643, 24.088], [2.666, 7.941, 24.458], [9.664, 2.693, 24.469], [7.918, 7.898, 22.498], [0.716, 8.057, 20.355], [2.652, 8.775, 20.704], [9.673, 5.503, 24.51], [4.421, 5.172, 22.697], [4.161, 6.294, 19.294], [9.672, 7.944, 24.448], [4.56, 7.887, 20.402], [4.418, 2.644, 22.507], [2.67, 9.309, 22.983], [0.716, 9.46, 18.827], [7.901, 3.871, 18.968], [8.059, 6.466, 18.813], [6.198, 9.15, 20.908], [7.997, 7.837, 20.392], [9.673, 0.249, 24.508], [6.172, 5.497, 24.511], [9.671, 6.656, 20.674], [2.572, 4.758, 17.111], [8.056, 2.377, 20.349], [2.667, 0.246, 24.511], [6.289, 5.567, 17.19], [7.921, 5.176, 22.695], [0.924, 7.898, 22.494], [6.169, 2.689, 24.462], [9.67, 4.06, 22.992], [6.103, 3.868, 20.854], [2.934, 10.162, 16.901], [5.556, 0.075, 14.759], [0.899, 4.031, 14.739], [8.163, 4.512, 15.096], [8.835, 7.052, 11.096], [1.642, 1.549, 18.415], [4.615, 1.154, 18.599], [8.104, 3.015, 16.903], [4.44, 0.985, 16.328], [2.818, 3.707, 13.93], [4.634, 4.356, 16.481], [9.126, 8.771, 16.774], [4.682, 4.65, 14.298], [1.163, 6.4, 19.243], [6.571, 3.724, 13.898], [9.309, 9.322, 12.593], [9.754, 1.543, 16.786], [9.784, 5.002, 13.87], [1.105, 3.0, 16.764], [8.273, 6.652, 16.604], [9.617, 5.004, 17.216]]}, "structure_after_r2SCAN": {"cell_angstrom": [10.5, 10.5, 30.0], "elements": "O Si O O O Si Si Si Si O O Si O O Si O O Si O O O Si O O O O O Si Si Si O O O O O Si O Si O Si O O O Si Si O O O Si Si O O Si O Si O O O O O O Si O O Si O O O O O O Si Hf O O Hf O Hf O Hf O O Hf O Hf O O O O O Hf Hf Hf O O Hf O O O Hf O Hf O Hf O O O O Hf Hf Hf Hf O Hf O O O Hf O O O O O Hf O Hf O O O O Hf O O O O Hf O O O O O Hf O O O O O O O O Gd Gd Lu Gd O O O Gd O O Lu Gd Gd O", "tags": "00010110100001111010110111100011010001011100000110011110100001100101011122221121112222111111222122112222111122111222211221212211111221112122221111111111111111111111", "positions_angstrom": [[9.705, 2.914, 5.563], [5.353, 4.503, 6.974], [2.316, 9.972, 6.088], [6.242, 3.774, 10.927], [0.91, 6.389, 7.904], [9.328, 7.784, 12.523], [5.331, 0.456, 13.338], [0.956, 6.766, 6.304], [1.853, 7.234, 11.865], [6.154, 0.969, 8.169], [7.594, 1.298, 6.001], [10.492, 2.656, 8.713], [0.578, 3.699, 7.618], [7.505, 8.946, 10.19], [5.847, 2.221, 11.101], [1.592, 7.311, 10.27], [2.407, 10.252, 10.446], [9.18, 1.547, 6.34], [5.213, 9.86, 10.181], [6.654, 5.392, 6.594], [0.678, 4.023, 11.961], [2.598, 10.021, 12.058], [1.204, 1.643, 9.091], [1.189, 10.487, 12.721], [6.315, 9.884, 12.557], [8.068, 2.322, 18.829], [8.725, 4.026, 12.477], [7.882, 5.614, 7.6], [3.874, 9.891, 6.624], [2.011, 6.292, 9.089], [8.782, 7.088, 13.842], [6.442, 6.34, 10.223], [5.508, 2.968, 6.457], [2.522, 5.798, 12.216], [10.183, 0.298, 5.99], [0.75, 9.684, 6.553], [4.953, 0.424, 5.922], [7.708, 7.366, 9.912], [9.308, 1.839, 7.938], [2.187, 4.379, 11.391], [10.324, 10.348, 10.448], [3.183, 3.376, 12.057], [0.666, 5.363, 5.481], [6.073, 1.426, 6.604], [3.725, 6.947, 6.787], [9.153, 5.271, 6.755], [5.13, 4.514, 8.595], [2.153, 4.82, 9.812], [9.791, 3.18, 11.656], [10.303, 4.247, 6.297], [4.221, 5.457, 6.329], [9.785, 3.212, 10.039], [1.116, 0.071, 9.501], [7.034, 1.112, 10.754], [6.322, 4.8, 9.686], [3.804, 10.355, 8.188], [9.746, 1.655, 12.238], [2.442, 7.147, 5.851], [4.506, 8.368, 6.549], [0.769, 9.697, 8.186], [0.193, 8.203, 6.087], [6.616, 10.024, 10.971], [5.699, 2.004, 12.724], [7.91, 7.113, 8.25], [4.909, 0.551, 9.138], [2.796, 8.432, 12.337], [7.689, 4.542, 8.821], [4.626, 1.858, 10.079], [3.37, 6.848, 8.383], [3.822, 0.267, 12.754], [0.413, 7.261, 12.601], [10.222, 0.123, 12.04], [1.395, 7.779, 24.359], [1.386, 3.777, 22.791], [1.394, 6.302, 22.975], [4.892, 2.525, 24.372], [10.211, 2.45, 20.378], [3.103, 11.407, 19.218], [3.144, 6.628, 24.791], [1.468, 3.427, 20.586], [6.733, 7.771, 20.828], [5.113, 10.219, 19.175], [6.642, 5.188, 23.265], [6.644, 1.377, 24.798], [1.391, 2.522, 24.371], [8.39, 11.556, 22.977], [6.453, 3.375, 16.228], [3.235, 2.325, 20.948], [3.194, 4.95, 21.013], [3.494, 3.309, 15.902], [6.646, 6.265, 19.491], [4.892, 3.557, 20.63], [8.393, 7.778, 24.362], [4.889, 9.026, 22.784], [1.392, 11.557, 22.97], [10.195, 6.232, 19.531], [3.141, 3.819, 24.746], [8.388, 3.778, 22.786], [10.057, 10.196, 21.218], [9.905, 11.339, 18.336], [6.645, 9.068, 24.739], [8.392, 2.527, 24.37], [4.894, 11.553, 22.983], [3.142, 5.186, 23.27], [10.136, 4.922, 21.157], [5.057, 4.896, 19.026], [8.27, 10.359, 19.259], [1.27, 4.924, 19.176], [6.642, 10.44, 23.267], [10.142, 10.443, 23.256], [6.648, 11.553, 19.616], [3.092, 6.094, 19.252], [6.661, 2.463, 21.011], [4.893, 7.773, 24.366], [3.136, 9.071, 24.737], [10.135, 3.822, 24.748], [8.388, 9.028, 22.777], [1.175, 9.108, 20.665], [3.124, 9.882, 20.965], [10.144, 6.633, 24.789], [4.892, 6.302, 22.976], [4.634, 7.371, 19.535], [10.143, 9.073, 24.727], [5.032, 8.954, 20.678], [4.889, 3.774, 22.786], [3.141, 10.439, 23.262], [1.15, 10.537, 19.207], [8.396, 4.98, 19.325], [8.502, 7.57, 19.049], [6.648, 10.24, 21.208], [8.449, 8.93, 20.678], [10.144, 1.378, 24.787], [6.643, 6.627, 24.79], [10.11, 7.731, 20.904], [3.063, 5.706, 17.334], [8.513, 3.48, 20.685], [3.138, 1.376, 24.79], [6.867, 6.326, 17.376], [8.392, 6.305, 22.974], [1.395, 9.027, 22.773], [6.64, 3.819, 24.741], [10.141, 5.19, 23.27], [6.56, 4.999, 21.127], [3.233, 11.051, 17.353], [5.526, 0.534, 14.881], [1.318, 4.752, 14.813], [8.655, 4.551, 15.106], [8.838, 7.1, 11.078], [2.075, 2.61, 18.781], [5.006, 2.203, 18.939], [8.445, 3.964, 17.27], [4.799, 1.7, 16.604], [3.213, 4.276, 14.07], [5.09, 5.178, 16.664], [9.605, 9.828, 17.141], [5.134, 5.086, 14.38], [1.65, 7.476, 19.527], [6.89, 3.853, 14.098], [9.258, 9.422, 12.56], [10.174, 2.522, 17.184], [10.06, 5.255, 13.863], [1.5, 3.965, 17.028], [8.778, 7.73, 16.889], [10.015, 6.006, 17.418]]}, "run_times": ["melt and quench of 2 cells with the learned potential PET-MAD, 64 runs (164 atoms): 1,991 to 5,593 s each on 4 vCPUs (AMD EPYC, Intel Xeon).", "r²SCAN relaxation in VASP, 128 runs (164 atoms): 2,190 to 6,919 s each on 16 vCPUs (AMD EPYC, Intel Xeon).", "a step, with no result as it stopped with an error, 8 runs: 3,705 to 4,633 s each on 16 vCPUs (AMD EPYC, Intel Xeon)."]}